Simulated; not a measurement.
{"formula": "K2Na4Be2O5", "space_group": "P4_2/mnm", "property": "point defect", "of": {"defect": "K vacancy"}, "method": {"name": "DD-RSH-CAM supercell at one k-point, with the atoms held where r²SCAN left them after a search in PBEsol, and corrected for its size", "program": "VASP 6.6.1, with our DFT code for the band gap and the permittivities, and pydefect 0.10.1 for the correction"}, "notes": ["Charges from +1 to −1 were calculated, in a supercell of 104 atoms whose images lie 11.8 Å apart. There, at one mean-value k-point, away from Γ, VASP relaxed six defect structures with PBEsol, and then, with r²SCAN, the best at each charge that the defect held. A relaxation stops, often at its first step in the second functional, once it is predicted to gain under 4 meV more in the first or 8 meV in the second, and that gain is counted. One that runs out of steps may have up to 50 meV left. The size correction (after Kumagai and Oba) uses a static permittivity of 6.4 to 7.3 by axis.", "In our tests on nine oxides of Zn, Cd or main-group metals, DD-RSH-CAM's gap was always wider than the measured one, by 0.7 eV on average. So this gap may be too wide, and levels may lie nearer one edge or both than is given.", "The remaining notes are on the crystal's structure and ground state.", "The gap in r²SCAN is typically 20 to 30% too narrow, by our tests."], "caution": "Some of these results are doubtful; see the notes after them.", "structure": {"cell": {"a": 5.923, "c": 9.948}, "sites": [["K", "4f", 0.32, 0.32, 0], ["Na", "4d", 0, 0.5, 0.25], ["Na", "4e", 0, 0, 0.2256], ["Be", "4g", 0.1873, 0.8127, 0], ["O", "2a", 0, 0, 0], ["O", "8j", 0.2257, 0.2257, 0.3619]], "relaxed_in": "r²SCAN", "starting_structure": "a calculated one from the Materials Project"}, "values": {"host_band_gap_eV": 6.62, "stable_charges": [0, -1], "further_charges_may_be_stable": true, "transition_levels": [{"charges": "0/-1", "above_valence_band_eV": 2.36, "below_conduction_band_eV": 4.26}]}, "ground_state": {"method": "r²SCAN", "program": "our DFT code", "energy_above_hull_meV_per_atom": 0, "magnetic_order": "none"}, "notes_on_the_results": {"notes": ["VASP then ran DD-RSH-CAM on two of the defect's structures and on the perfect cell, with the atoms held. Those are the states that were stable in r²SCAN or might become so, and the hybrid hasn't tested any other charge. The valence-band top is the perfect cell's highest level, moved by r²SCAN's step from its k-point to the true top, and the gap of 6.6 eV is DD-RSH-CAM's by our DFT code. DD-RSH-CAM's share of exact exchange falls from 100% at short range to 38% at long range, which is the inverse of the crystal's electronic permittivity, and is half way between at 0.4 Å.", "As the Fermi level rises through the gap, the defect's charge goes from 0 to −1. (0/−1) lies 2.36 eV above the valence-band top and 4.26 eV below the conduction-band bottom. No positive state was found to be stable in the gap (but no starting structure put a second hole into the first one's distortion).", "Counting from the valence-band top, the study from r²SCAN's energies, in HSE06's gap of 4.1 eV, has (0/−1) at 1.40 eV. That puts (0/−1) 2.74 eV below HSE06's conduction-band bottom. That study's energy at a charge of 0 isn't plain r²SCAN's, whose self-interaction tends to spread a carrier. The trapped hole's energy is taken from its orbital, as calculated in the same structure without that carrier.", "At a charge of −1, its 5 nearest O (at first 2.68 to 2.78 Å away) move about 0.1 Å outwards, its nearest K (at first 3.01 Å away) moves about 0.25 Å inwards, its 4 nearest Be (at first 3.02 to 3.11 Å away) move by under 0.05 Å on average, and its 2 nearest Na (at first 3.12 Å away) move about 0.1 Å inwards. At a charge of 0, with one unpaired electron and 77% of the atoms' spin on one O, its 5 nearest O (at first 2.68 to 2.78 Å away) move about 0.1 Å outwards, its nearest K (at first 3.01 Å away) moves about 0.2 Å inwards, its 4 nearest Be (at first 3.02 to 3.11 Å away) move by under 0.05 Å on average, and its 2 nearest Na (at first 3.12 Å away) move about 0.05 Å inwards.", "At a charge of 0, DD-RSH-CAM leaves a force of 1.9 eV/Å, net of any in the perfect cell, on an atom, so that state might gain up to some tenths of an eV by relaxing. With self-interaction taken out, the study in r²SCAN traps a hole 1.40 eV from the valence-band top, at a charge of 0. Methods can differ by half an eV or more on such a carrier, even on one structure."], "on_the_method": {"known_error": "This sort of defect wasn't checked systematically, but donors' levels deeper than 0.1 eV were 0.4 eV from measured ones on average, and anion vacancies' 0.2 eV."}}, "run_times": {"this_property": ["Our DFT code, r²SCAN DFPT permittivity and Born charges with their ground state (26 atoms, 36 k-points, further k-points of its own for the field's response): 15 s on 16 vCPUs (AMD EPYC).", "Our DFT code, RPA@r²SCAN dielectric matrix at one q-point with its ground state (26 atoms, 2 k-points, 1,456 empty bands, 150 eV screening cutoff): 33 s on 16 vCPUs (AMD EPYC).", "Our DFT code, DD-RSH-CAM single point (26 atoms, 18 k-points): 57 s on 16 vCPUs (AMD EPYC).", "Our DFT code, DD-RSH-CAM's screened stand-in single point with band energies (26 atoms, 18 k-points, bands at 1 k-point): 47 s on 16 vCPUs (AMD EPYC).", "Our DFT code, r²SCAN single point (26 atoms, 36 k-points): 16 s on 4 vCPUs (Intel Xeon).", "Our DFT code, HSE06 single point with band energies (26 atoms, 18 k-points, bands at 1 k-point): 33 s on 16 vCPUs (AMD EPYC).", "Our DFT code, r²SCAN single point with band energies (26 atoms, 75 k-points, bands at 4 k-points): 12 s on 4 vCPUs (Intel Xeon).", "Our DFT code, r²SCAN DFPT Γ-point phonons, permittivity and Born charges with their ground state (26 atoms, 36 k-points, further k-points of its own for the field's response): 37 s on 16 vCPUs (AMD EPYC).", "pydefect, finite-size charge corrections, 15 runs: 2 to 4 s each on 4 vCPUs (AMD EPYC), summing to 44 s.", "Its runs, timed or not, include those on the perfect crystal, and the semilocal search for the defect's structures."]}}